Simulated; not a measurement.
{"layers_of": "O", "formula": "O", "series": "Only the coverage changes.", "face": "Mo₅Si₃(110)", "about": "Part of a network of reactions for the thermal atomic layer deposition of Mo5Si3 on itself. The slab was cut from the crystal at rev-vdW-DF2's lattice (a = 9.661, c = 4.905 Å), and is 6.8 Å thick, with its lowest 39% of atoms held and Si outermost. In rev-vdW-DF2 it had the lowest surface energy of 18 endings of 3 low-index faces that aren't polar, each in its smallest cell, at chemical potentials midway between those of the film's equilibria with its two neighbouring solids. In rev-vdW-DF2's tests of this slab with Cl, CO and an adatom, a finer k-mesh than the energies' moved an energy of adsorption by up to 0.01 eV (0.7%), a wider cell (where the site was the same) by 0.010 eV (0.5%), and more held layers by 0.11 eV (5.8%), where the percentages are of those energies' mean size.", "method": "Plane-wave PAW DFT in our DFT code. rev-vdW-DF2 made the structures and vibrations, from starts that learned potentials proposed, and r²SCAN+rVV10, optB88-vdW and RPBE are single points on those structures. optB88-vdW is close kin to rev-vdW-DF2, so their agreement shows little. RPBE has no dispersion, so it binds large fragments too weakly, to the slab and to each other. A star marks what is adsorbed. Energies are electronic, with no zero-point energy unless they say so. PET-MAD ran with D3 dispersion. The slab is Mo30Si24, with its lowest 21 atoms held, in a cell of 1.01 nm² by 22.5 Å, with a dipole correction. Its k-mesh is 2×2 shifted for structures and 3×3 for energies, which are extrapolated from a Gaussian smearing of 0.2 eV. Each energy had a search for lower electronic states. rev-vdW-DF2's also tested for a magnet, and the other methods have spin only where it found one. Each layer is the lowest that was found with every copy whole and touching the slab, and with no atom of the slab over about 1.8 Å from its site. It has to repeat with the cell, so an order that doesn't fit is missed. Copies may not come within bonding distance, of about 1.25 single bonds, except by metal, Si or B atoms, or as bare P. Nothing here tests a layer against breaking up, or against a compound of the film.", "known_errors": ["Against 9 binding energies of H, O and small molecules on Ru, Rh and Ir, derived from measurements, the mean absolute error was 0.33 eV (29% of the mean size) in rev-vdW-DF2, 0.49 (43%) in r²SCAN+rVV10, 0.33 (29%) in optB88-vdW and 0.29 (25%) in RPBE. In rev-vdW-DF2, all of them were too strong. RPBE's error is mostly that of NH₃ and two alkanes, which it binds too weakly or not at all. In rev-vdW-DF2, 7 differences between them of over 0.2 eV (0.61 on average) were 25% off, and 100% had the right sign. So rev-vdW-DF2 missed our pass mark (0.2 eV and 25%, with differences under 50% off and 85% right in sign). Trends between faces are barely tested. No measured case had a halogen, a precursor or a large ligand, or was on Mo or a compound.", "Against the 7 densest layers seen in vacuum on Ru and Rh, the mean absolute error was 0.10 of a layer (17% of the mean size) in rev-vdW-DF2, 0.14 (23%) in r²SCAN+rVV10, 0.10 (17%) in optB88-vdW and 0.08 (14%) in RPBE. Ours end where one more molecule binds by under 30 kT, partly at assumed temperatures, and Cl's and Br's were 56% and 31% too dense in rev-vdW-DF2, though slow sticking may limit the measured ones. Against 2 measured falls of binding with coverage on Ru, the mean absolute error was 0.18 eV (41% of the mean size) in rev-vdW-DF2, 0.15 (34%) in r²SCAN+rVV10, 0.18 (40%) in optB88-vdW and 0.07 (16%) in RPBE. So rev-vdW-DF2 met our pass mark (20% in the layers, and 0.2 eV and 50% in the falls). No measured case was of a large ligand, or on Mo or a compound.", "For 42 random fragments and faces, a search twice as long from another seed differed by 0.010 eV a copy on average over 216 counts (4% of their mean change with coverage), and 0.24 at worst, where no atom of the slab had moved by over 0.8 Å. Where one had, it was 0.037 eV a copy on average over 69 counts (11% of their mean change with coverage), and 0.23 at worst.", "In 54 random cases with no spin in the narrower cells, VASP's r²SCAN+rVV10 gave the changes in a copy's mean energy with coverage within 0.011 eV of this program's on average (2.4% of their mean size), and 0.05 eV at worst."], "search": "At each count the learned potential PET-MAD began 64 to 112 relaxations, of ordered and random arrangements and of changes to the lowest. Another learned potential also ranked the lowest, with short anneals. DFT relaxed up to 4 of each count, and a lower one may exist.", "reaction": "½ O2(g) → O*", "how_to_read": "A further copy's energy is the mean for those added since the row before. Structures have z from the clean slab's highest atom. Only the last listed copy vibrates, with everything else still, and it needn't be a typical one.", "clean_face_in_rev-vdW-DF2": {"sides_Å": [[10.04, 0.0], [-0.74, 10.01]], "repeats_of_its_smallest_cell": 3, "work_function_eV": 4.92, "highest_atoms_Å": "Mo 1.76 9.10 -2.03; Mo 5.35 5.76 -2.03; Mo 8.95 2.43 -2.03; Mo 5.74 2.58 -2.03; Mo 8.59 9.25 -2.03; Mo 2.15 5.92 -2.03; Si 4.12 0.83 -0.90; Si 6.97 7.51 -0.90; Si 0.53 4.17 -0.90; Mo 3.24 3.49 -1.02; Mo 6.84 0.16 -1.02; Mo -0.35 6.83 -1.02; Mo 1.40 1.51 -1.02; Mo 4.26 8.19 -1.02; Mo 7.85 4.85 -1.02; Si 0.16 9.18 0.00; Si 3.75 5.84 0.00; Si 7.34 2.50 0.00; Si 1.95 7.51 0.00; Si 5.55 4.17 0.00; Si 9.14 0.83 0.00"}, "layers": [{"copies": 1, "per_nm²": 1.0, "each_further_copy_eV": {"rev-vdW-DF2": -3.61, "r²SCAN+rVV10": -3.71, "optB88-vdW": -3.66, "RPBE": -3.11, "range": "0.60 eV, 17% of their mean size (0.10 eV without RPBE)", "signs": "agree"}, "in_rev-vdW-DF2": {"copies_by_their_bonds": {"O to 2 Mo and 1 Si": 1}, "bonds_to_the_slab_Å": {"O–Mo": "2.11", "O–Si": "1.75"}, "mean_bader_charge_e": -1.34, "work_function_eV": 4.95, "largest_move_of_a_slab_atom_Å": 0.12, "the_last_copy's_wavenumbers_cm-1": "384 405 495", "structure_Å": "O 7.94 6.61 0.15"}}, {"copies": 4, "per_nm²": 4.0, "each_further_copy_eV": {"rev-vdW-DF2": -3.53, "r²SCAN+rVV10": -3.68, "optB88-vdW": -3.59, "RPBE": -3.01, "range": "0.67 eV, 19% of their mean size (0.15 eV without RPBE)", "signs": "agree"}, "mean_of_all_copies_eV": {"rev-vdW-DF2": -3.55, "r²SCAN+rVV10": -3.69, "optB88-vdW": -3.6, "RPBE": -3.03}, "in_rev-vdW-DF2": {"copies_by_their_bonds": {"O to 2 Mo and 1 Si": 4}, "bonds_to_the_slab_Å": {"O–Mo": "2.10 to 2.15", "O–Si": "1.68 to 1.72"}, "to_the_nearest_other_copy_Å": "2.40 to 2.73", "mean_bader_charge_e": -1.34, "work_function_eV": 5.09, "largest_move_of_a_slab_atom_Å": 0.13, "the_last_copy's_wavenumbers_cm-1": "392 464 547", "structure_Å": "O 3.20 1.69 0.16; O 1.44 3.32 0.16; O 9.49 5.17 0.17; O 4.46 9.84 0.17"}}, {"copies": 6, "per_nm²": 6.0, "each_further_copy_eV": {"rev-vdW-DF2": -3.64, "r²SCAN+rVV10": -3.9, "optB88-vdW": -3.71, "RPBE": -3.45, "range": "0.45 eV, 12% of their mean size (0.26 eV without RPBE)", "signs": "agree"}, "mean_of_all_copies_eV": {"rev-vdW-DF2": -3.58, "r²SCAN+rVV10": -3.76, "optB88-vdW": -3.64, "RPBE": -3.17}, "in_rev-vdW-DF2": {"copies_by_their_bonds": {"O to 1 Mo and 2 Si": 6}, "bonds_to_the_slab_Å": {"O–Mo": "2.50", "O–Si": "1.72"}, "to_the_nearest_other_copy_Å": "2.85", "mean_bader_charge_e": -1.59, "work_function_eV": 5.15, "largest_move_of_a_slab_atom_Å": 0.15, "the_last_copy's_wavenumbers_cm-1": "203 530 612", "structure_Å": "O 6.94 3.87 0.97; O 7.75 1.14 0.97; O 0.49 0.53 0.97; O 0.56 7.82 0.97; O 3.34 7.20 0.97; O 4.16 4.48 0.97"}}, {"copies": 8, "per_nm²": 8.0, "each_further_copy_eV": {"rev-vdW-DF2": -3.46, "r²SCAN+rVV10": -3.57, "optB88-vdW": -3.5, "RPBE": -2.95, "range": "0.62 eV, 18% of their mean size (0.11 eV without RPBE)", "signs": "agree"}, "mean_of_all_copies_eV": {"rev-vdW-DF2": -3.55, "r²SCAN+rVV10": -3.71, "optB88-vdW": -3.6, "RPBE": -3.12}, "in_rev-vdW-DF2": {"copies_by_their_bonds": {"O to 1 Mo and 2 Si": 6, "O to 2 Mo and 1 Si": 2}, "bonds_to_the_slab_Å": {"O–Mo": "2.10 to 2.51", "O–Si": "1.71 to 1.74"}, "to_the_nearest_other_copy_Å": "2.81 to 3.08", "mean_bader_charge_e": -1.51, "work_function_eV": 5.38, "largest_move_of_a_slab_atom_Å": 0.15, "the_last_copy_is_bonded": "O to 1 Mo and 2 Si", "the_last_copy's_wavenumbers_cm-1": "200 547 622", "structure_Å": "O 0.51 0.55 0.96; O 4.13 4.46 0.96; O 7.79 1.17 0.99; O 3.31 7.16 0.99; O 0.60 7.86 0.98; O 7.93 6.62 0.21; O 4.34 9.96 0.21; O 6.89 3.83 0.98"}}, {"copies": 10, "per_nm²": 9.9, "each_further_copy_eV": {"rev-vdW-DF2": -3.32, "r²SCAN+rVV10": -3.46, "optB88-vdW": -3.36, "RPBE": -2.79, "range": "0.67 eV, 21% of their mean size (0.14 eV without RPBE)", "signs": "agree"}, "mean_of_all_copies_eV": {"rev-vdW-DF2": -3.51, "r²SCAN+rVV10": -3.66, "optB88-vdW": -3.56, "RPBE": -3.05}, "in_rev-vdW-DF2": {"copies_by_their_bonds": {"O to 1 Mo and 2 Si": 6, "O to 2 Mo and 1 Si": 4}, "bonds_to_the_slab_Å": {"O–Mo": "2.10 to 2.52", "O–Si": "1.70 to 1.72"}, "to_the_nearest_other_copy_Å": "2.49 to 2.80", "mean_bader_charge_e": -1.47, "work_function_eV": 5.66, "largest_move_of_a_slab_atom_Å": 0.13, "the_last_copy_is_bonded": "O to 2 Mo and 1 Si", "the_last_copy's_wavenumbers_cm-1": "366 438 599", "structure_Å": "O 4.41 9.89 0.21; O 7.86 6.69 0.20; O 7.79 1.17 1.00; O 3.31 7.16 1.00; O 0.45 0.50 1.00; O 4.19 4.52 1.00; O 0.60 7.86 0.98; O 6.90 3.82 0.98; O 3.09 1.79 0.21; O 9.68 4.99 0.20"}}, {"copies": 12, "per_nm²": 11.9, "each_further_copy_eV": {"rev-vdW-DF2": -2.91, "r²SCAN+rVV10": -3.14, "optB88-vdW": -2.94, "RPBE": -2.32, "range": "0.82 eV, 29% of their mean size (0.23 eV without RPBE)", "signs": "agree"}, "mean_of_all_copies_eV": {"rev-vdW-DF2": -3.41, "r²SCAN+rVV10": -3.57, "optB88-vdW": -3.45, "RPBE": -2.93}, "in_rev-vdW-DF2": {"copies_by_their_bonds": {"O to 1 Mo and 2 Si": 6, "O to 2 Mo and 1 Si": 6}, "bonds_to_the_slab_Å": {"O–Mo": "2.11 to 2.47", "O–Si": "1.67 to 1.71"}, "to_the_nearest_other_copy_Å": "2.32 to 2.78", "mean_bader_charge_e": -1.43, "work_function_eV": 5.88, "largest_move_of_a_slab_atom_Å": 0.09, "the_last_copy_is_bonded": "O to 1 Mo and 2 Si", "the_last_copy's_wavenumbers_cm-1": "210 563 630", "structure_Å": "O 6.89 3.81 1.00; O 3.29 7.15 1.00; O 0.44 0.48 1.00; O 9.62 5.05 0.18; O 6.03 8.39 0.18; O 3.18 1.71 0.18; O 7.92 6.63 0.18; O 4.32 9.97 0.18; O 1.47 3.29 0.18; O 7.80 1.19 1.00; O 4.21 4.53 1.00; O 0.61 7.87 1.00"}}, {"copies": 14, "per_nm²": 13.9, "mean_of_all_copies_eV": {"rev-vdW-DF2": -3.33, "r²SCAN+rVV10": -3.46, "optB88-vdW": -3.42, "RPBE": -2.82}, "in_rev-vdW-DF2": {"copies_by_their_bonds": {"O to 2 Si": 5, "O to 2 Mo and 1 Si": 5, "O to 1 Mo and 2 Si": 3, "O to 3 Mo and 1 Si": 1}, "bonds_to_the_slab_Å": {"O–Mo": "2.02 to 2.39", "O–Si": "1.61 to 1.78"}, "to_the_nearest_other_copy_Å": "2.36 to 2.73", "copies_under_a_slab_atom": 1, "mean_bader_charge_e": -1.48, "work_function_eV": 5.7, "largest_move_of_a_slab_atom_Å": 1.13, "the_last_copy_is_bonded": "O to 2 Mo and 1 Si", "the_last_copy's_wavenumbers_cm-1": "317 392 589", "structure_Å": "O 7.28 2.95 -0.52; O 2.28 6.35 1.61; O 8.18 1.73 1.57; O 6.02 3.56 1.59; O 0.80 8.58 1.60; O 0.77 1.07 0.95; O 5.77 8.40 0.15; O 8.45 9.51 0.26; O 4.82 5.88 1.27; O 3.17 2.03 0.27; O 5.77 1.05 0.60; O 3.04 9.55 -0.16; O 7.89 6.68 0.12; O 9.56 4.86 0.15"}}, {"copies": 16, "per_nm²": 15.9, "mean_of_all_copies_eV": {"rev-vdW-DF2": -3.37, "r²SCAN+rVV10": -3.52, "optB88-vdW": -3.47, "RPBE": -2.84}, "in_rev-vdW-DF2": {"copies_by_their_bonds": {"O to 2 Si": 6, "O to 2 Mo and 1 Si": 4, "O to 1 Mo and 1 Si": 2, "O to 1 Mo and 2 Si": 2, "O to 3 Mo and 1 Si": 2}, "bonds_to_the_slab_Å": {"O–Mo": "2.00 to 2.38", "O–Si": "1.61 to 1.77"}, "to_the_nearest_other_copy_Å": "2.30 to 2.68", "copies_under_a_slab_atom": 4, "mean_bader_charge_e": -1.48, "work_function_eV": 5.53, "largest_move_of_a_slab_atom_Å": 1.37, "the_last_copy_is_bonded": "O to 2 Mo and 1 Si", "the_last_copy's_wavenumbers_cm-1": "327 486 760", "structure_Å": "O 4.86 7.11 0.71; O 7.80 0.12 0.78; O 2.92 9.60 1.26; O 5.38 1.18 -0.33; O 2.69 6.98 2.16; O 0.52 0.54 0.98; O 7.20 4.75 0.90; O 6.26 2.69 1.54; O 4.58 4.88 2.10; O 2.51 7.75 -0.45; O 5.09 4.06 -0.45; O 8.90 2.43 1.60; O 3.04 1.95 0.31; O 0.53 8.12 1.08; O 1.30 3.42 0.07; O 2.92 5.35 0.10"}}, {"copies": 20, "per_nm²": 19.9, "mean_of_all_copies_eV": {"rev-vdW-DF2": -3.39, "r²SCAN+rVV10": -3.56, "optB88-vdW": -3.5, "RPBE": -2.86}, "in_rev-vdW-DF2": {"copies_by_their_bonds": {"O to 2 Si": 6, "O to 2 Mo and 1 Si": 6, "O to 1 Mo and 2 Si": 5, "O to 3 Mo and 1 Si": 3}, "bonds_to_the_slab_Å": {"O–Mo": "2.04 to 2.45", "O–Si": "1.60 to 1.86"}, "to_the_nearest_other_copy_Å": "2.31 to 2.65", "copies_under_a_slab_atom": 5, "mean_bader_charge_e": -1.48, "work_function_eV": 5.58, "largest_move_of_a_slab_atom_Å": 1.55, "the_last_copy_is_bonded": "O to 1 Mo and 2 Si", "the_last_copy's_wavenumbers_cm-1": "350 588 825", "structure_Å": "O 3.05 9.13 0.37; O 2.10 4.40 0.72; O 0.91 8.97 1.88; O 2.46 6.92 1.76; O -0.42 5.34 0.35; O 3.68 6.22 -0.39; O 0.08 0.51 0.41; O 7.91 6.86 0.10; O 2.82 1.80 0.22; O 8.35 9.32 2.17; O 0.13 2.95 -0.30; O 5.79 8.42 0.19; O 5.24 1.21 -0.31; O 4.38 5.07 1.97; O 5.03 3.98 -0.33; O 7.55 3.02 -0.51; O 7.11 4.51 1.24; O 8.72 2.31 2.17; O 5.83 2.64 1.88; O 7.47 0.96 0.73"}}, {"copies": 24, "per_nm²": 23.9, "mean_of_all_copies_eV": {"rev-vdW-DF2": -3.29, "r²SCAN+rVV10": -3.45, "optB88-vdW": -3.38, "RPBE": -2.73}, "in_rev-vdW-DF2": {"copies_by_their_bonds": {"O to 2 Mo and 1 Si": 6, "O to 1 Mo and 2 Si": 6, "O to 2 Si": 6, "O to 3 Mo and 1 Si": 6}, "bonds_to_the_slab_Å": {"O–Mo": "2.03 to 2.18", "O–Si": "1.65 to 1.91"}, "to_the_nearest_other_copy_Å": "2.31 to 2.39", "copies_under_a_slab_atom": 6, "mean_bader_charge_e": -1.39, "work_function_eV": 6.23, "largest_move_of_a_slab_atom_Å": 1.42, "the_last_copy_is_bonded": "O to 1 Mo and 2 Si", "the_last_copy's_wavenumbers_cm-1": "454 597 666", "structure_Å": "O 7.94 6.64 0.00; O 1.34 3.18 0.18; O 4.25 9.94 0.13; O 7.48 0.81 0.78; O 0.09 7.30 1.24; O 3.85 4.17 0.78; O 5.93 8.24 0.18; O 9.63 5.06 0.00; O 3.16 1.63 0.12; O 8.86 2.30 1.90; O 1.55 8.88 2.09; O 5.24 5.67 1.90; O 7.52 2.74 -0.62; O 9.99 8.92 -0.49; O 3.99 6.17 -0.65; O 1.71 7.29 -0.49; O 5.78 4.36 -0.62; O 9.45 1.09 -0.65; O 2.22 5.84 1.87; O 5.78 2.62 1.65; O 8.52 9.32 1.88; O 7.33 4.29 1.17; O 0.88 0.74 1.11; O 3.53 7.60 1.12"}}], "denser_layers": "The search stopped at our limit of 24 copies a nm². The last rows may lie past any real saturation.", "unevenness": "In rev-vdW-DF2 these counts lie above patches of a thinner and a denser layer: 12 (0.75 eV a cell), 14 (1.62 eV a cell), 16 (0.91 eV a cell). Either the copies gather into islands, or the denser layer rebuilds the face, or the cell or the search missed a lower arrangement.", "lower_structures": ["In rev-vdW-DF2, with 24 in the cell, a start in which one of the slab's atoms left its site ended 1.41 eV a cell lower, so that layer is at best metastable."], "whether_the_methods_agree_on_further_copies": {"margin_eV": 0.05, "on_each_member's_sign": {"agree": 6, "disagree": 0}, "on_each_pair's_order": {"agree": 13, "disagree": 0, "too_close_to_tell": 2}}, "doubts": ["Some of these results are doubtful; see the notes after them."], "notes_on_the_results": {"doubts": ["With 14, 16, 20, 24 in the cell, atoms of the slab move by up to 1.6 Å, which the listed structures don't show. So those energies include a lifting of atoms or a rebuilding of the face, which wasn't searched for itself. They can lie several eV a cell above the lowest, so no further copy's energy is listed between such a row and the next."]}, "run_times": ["a search for a fragment's layers with the learned potential PET-MAD (78 atoms): 4,231 s on 16 vCPUs (Intel Xeon).", "anneals by molecular dynamics, and relaxations with a learned potential, and not DFT, 10 runs (55 to 78 atoms): 68 to 160 s each on one shared H100.", "relaxations with a learned potential, and not DFT, 10 runs (55 to 78 atoms): 1 to 3 s each on one shared H100.", "rev-vdW-DF2 relaxation of a slab in our DFT code, 41 runs (54 to 78 atoms): 20 to 141 s each on 16 vCPUs (AMD EPYC, Intel Xeon).", "rev-vdW-DF2 single point on a slab in our DFT code, with a search for lower electronic states, 12 runs (54 to 78 atoms): 14 to 457 s each on 16 vCPUs (AMD EPYC, Intel Xeon).", "r²SCAN+rVV10 single point on a slab in our DFT code, with a search for lower electronic states, 11 runs (54 to 78 atoms): 74 to 934 s each on 16 vCPUs (AMD EPYC, Intel Xeon).", "optB88-vdW single point on a slab in our DFT code, with a search for lower electronic states, 11 runs (54 to 78 atoms): 19 to 90 s each on 16 vCPUs (AMD EPYC, Intel Xeon).", "RPBE single point on a slab in our DFT code, with a search for lower electronic states, 11 runs (54 to 78 atoms): 16 to 114 s each on 16 vCPUs (AMD EPYC, Intel Xeon).", "rev-vdW-DF2 force constants of an adsorbate by finite differences in our DFT code, 10 runs (55 to 78 atoms): 61 to 459 s each on 16 vCPUs (AMD EPYC, Intel Xeon)."]}